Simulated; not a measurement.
{"formula": "Ta4Mn5Al", "space_group": "P4/mmm", "property": "magnetic ground state among collinear orders", "method": {"name": "r²SCAN", "program": "dft", "known_error": "On metals of V to Ni other than oxides and halides in our tests, it told rightly whether a magnet has a net moment or is an antiferromagnet in 82 of 96, made strong magnets' net moments 14% too large on average, and gave moments to 13 of 22 that have no magnetic order. Its competing phases and elements may have used any of our builds. Put on one zero, their energies agreed within 0.13 meV per atom in nine of ten, but about one magnetic run in fifty ended in another state."}, "notes": ["The moments are spins alone, and a site's is that within a sphere whose radius is about 0.4 of its atom's shortest bond.", "A label such as Ta2 counts that element's sites, in the structure's order.", "The values with spin–orbit coupling rest on a further run, with no atom moved and the spins started along c. All the others leave it out.", "The polarisation is averaged over about 0.1 eV.", "Moments that are too large can reverse the polarisation's sign, as they do in iron.", "In our tests r²SCAN made most magnetic metals' net moments too large, a few by over half. A weak moment can be several times too large, and even a large one may not be real.", "r²SCAN's large moments on Mn made several metals' volumes over 5% too large in our tests."], "caution": "Some of these results are doubtful; see the notes after them.", "values": {"magnetic_order": "ferromagnetic", "kind_of_order_is_decided_in_this_method": true, "net_moment_μB_per_formula_unit": 5.67, "magnetisation_T": 0.46, "site_moments_μB": {"Ta2": -0.27, "Mn1": 0.06, "Mn3": 3.29, "Al": -0.11}, "spin_polarisation_at_fermi_level_percent": 11, "with_spin_orbit": {"sizes_of_spin_moments_μB": {"Ta": {"from": 0.0, "to": 0.26}, "Mn": {"from": 0.0, "to": 3.29}}, "net_spin_moment_μB_per_formula_unit": 5.68}, "without_it_on_the_same_k_points": {"sizes_of_spin_moments_μB": {"Ta": {"from": 0.0, "to": 0.27}, "Mn": {"from": 0.01, "to": 3.3}}, "net_spin_moment_μB_per_formula_unit": 5.67}, "list_of_orders": [{"order": "parallel spins", "energy_meV_per_magnetic_atom": 0}, {"order": "spins opposed in none of the Mn3–Mn3 pairs at 3.05 Å, all at 3.08 Å and all at 12.45 Å", "energy_meV_per_magnetic_atom": 135}, {"order": "spins opposed in all of the Mn3–Mn3 pairs at 3.05 Å, all at 3.08 Å and all at 12.45 Å", "energy_meV_per_magnetic_atom": 340}, {"order": "spins opposed in all of the Mn3–Mn3 pairs at 3.05 Å, all at 3.08 Å and none at 12.45 Å", "energy_meV_per_magnetic_atom": 346}]}, "structure": {"cell": {"a": 3.054, "c": 15.536}, "sites": [["Ta", "2g", 0, 0, 0.0975], ["Ta", "2g", 0, 0, 0.2932], ["Mn", "1c", 0.5, 0.5, 0], ["Mn", "2h", 0.5, 0.5, 0.1969], ["Mn", "2h", 0.5, 0.5, 0.4007], ["Al", "1b", 0, 0, 0.5]], "relaxed_in": "r²SCAN", "starting_structure": "a calculated one from the Alexandria database"}, "ground_state": {"method": "r²SCAN", "program": "dft", "energy_above_hull_meV_per_atom": 54}, "notes_on_the_results": {"notes": ["By their coarse meshes of k-points, the list's energies can be several meV off.", "The opposed moments on Ta are too small to count in the order's name, and over 0.5 μB they would make it ferrimagnetic.", "This is the lowest state found from 30 collinear starts. The list's distances and energies, per magnetic atom, are from rougher runs with fewer k-points, on one structure close to the final one. With the two compared states relaxed and with the full k-points, the best other state (spins opposed in none of the pairs at 3.05 Å, none at 3.08 Å and all at 12.45 Å) lies 75 meV per magnetic atom higher. The list leaves out further states, from +408 up. The atoms that count as magnetic here are 2/5 of the Mn.", "The best other state has relaxed into a structure that differs from the ground state's by a strain of up to 3.8% and shifts of up to 0.17 Å. A start with parallel spins that is relaxed from there reaches no clearly lower form."]}}